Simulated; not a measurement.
{"formula": "Ba3P2O2S6", "space_group": "P-3m1", "property": "refractive index and optical absorption", "method": {"name": "r²SCAN+rVV10 by independent particles, moved to HSE06's gap, without excitons, local fields, phonons or spin–orbit coupling", "program": "dft", "known_error": "In our tests on 54 crystals with direct gaps over 1.2 eV, it missed the refractive index measured below the gap by 3% on average, while Abbe numbers were about a quarter too high, and absorption near the edge was often only half the measured."}, "notes": ["Local fields, which are strong in a molecule or a molecular ion, would lower the index most along its bonds, and can halve the birefringence.", "The onsets share the error of HSE06's gap. In our tests on 150 semiconductors to which it gave 1 to 4 eV, HSE06 missed the measured gap by 0.3 eV on average, and was up to about 1 eV too narrow in ionic ones.", "The remaining notes are on the crystal's structure and ground state.", "The gap in r²SCAN+rVV10 is typically 20 to 30% too narrow, by our tests."], "values": {"refractive_index_at_long_wavelengths": 2.07, "electronic_permittivity": 4.3, "refractive_index_at_589_nm": 2.14, "refractive_index_at_589_nm_by_polarisation": {"across c": 2.18, "along c": 2.05}, "birefringence_at_long_wavelengths": 0.112, "birefringence_at_589_nm": 0.138, "abbe_number": 23, "onset_of_direct_absorption_at_1_per_μm_eV": 3.7, "onset_above_band_gap_eV": 0.64, "onset_of_direct_absorption_at_10_per_μm_eV": 4.85, "direct_absorption_at_589_nm_per_μm": 0, "efficiency_of_an_ideal_solar_cell_0.5_μm_thick_by_direct_absorption_percent": 0.5}, "structure": {"cell": {"a": 6.813, "c": 7.811}, "sites": [["Ba", "1a", 0, 0, 0], ["Ba", "2d", "1/3", "2/3", 0.3386], ["P", "2d", "1/3", "2/3", 0.8087], ["O", "2d", "1/3", "2/3", 0.003], ["S", "6i", 0.1748, 0.8252, 0.7011]], "relaxed_in": "r²SCAN+rVV10", "starting_structure": "a calculated one, made by putting other elements into a structure from the Materials Project or the Crystallography Open Database and relaxing it with the learned potential PET-OMat"}, "ground_state": {"method": "r²SCAN+rVV10", "program": "dft", "energy_above_hull_meV_per_atom": 42, "magnetic_order": "none"}, "notes_on_the_results": {"notes": ["Every transition is moved up by 0.71 eV, which makes the least direct gap 3.06 eV, as in HSE06. That is also its band gap.", "The transition across r²SCAN+rVV10's least direct gap, at Γ, is forbidden or nearly so: its Kane energy 2|p|²/m is under 0.01 eV. The first transition at that point whose mean Kane energy is 1 eV or more lies 1.78 eV higher.", "Direct absorption that is under 1 per μm, but can still matter in a thick piece, begins at the least direct gap of 3.06 eV.", "Some polarisation reaches 1 per μm at 3.68 eV, and at 4.95 eV all of them do, a spread of 1.27 eV. By axis, it is first reached at 3.68 eV across c and 4.95 eV along c.", "Up to 10 eV, the mean ε₂, smoothed, has a peak of 6.9 at 7.6 eV.", "Sunlight (AM1.5G) offers 1.5 mA/cm² above the band gap of 3.06 eV, of which a film 500 nm thick on a mirror, with no reflection at its front, absorbs 0.2. With only the radiative loss of a perfect absorber with that gap, a film's efficiency would be 0.5%."]}, "run_times": {"this_property": ["HSE06 single point with band energies (13 atoms, 36 k-points, bands at 2 k-points): 17 s on 16 vCPUs (AMD EPYC).", "r²SCAN+rVV10 single point with independent-particle optics, 2 runs (13 atoms, 4×4×4 k-mesh): 25 s (1 k-point for the optics, 38 empty bands) and 7.6 min (73 empty bands) on 4 vCPUs (AMD EPYC).", "Together these used 37 vCPU-minutes."]}}